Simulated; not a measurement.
{"formula": "CsKSnTeSe2", "space_group": "P-1", "property": "Mössbauer parameters", "of": {"nucleus": "119Sn"}, "method": {"name": "r²SCAN+rVV10", "program": "dft", "known_error": "In our tests its isomer shifts missed 27 measured ones by 0.12 mm/s on average, and its splittings were typically a quarter off, and too large for tin(II)."}, "notes": ["The parameters are for atoms at rest. Velocities are for the γ ray of 23.87 keV. The splitting has the sign of eQVzz, for the excited level's tabulated quadrupole moment Q of −132 mb (Stone, IAEA, INDC(NDS)-0833, 2021).", "The isomer shift is against CaSnO₃ or SnO₂, from the density at the nucleus by a straight line that is fitted to the measured shifts of 27 sites. How well it ranks similar crystals hasn't been tested.", "Spin–orbit coupling is left out, which can move the gradients at and beside Sn and Te. In our tests it moved some heavy elements' by next to nothing, and Bi's in Bi₂Se₃ by over half.", "Where the asymmetry is near 1, the signs and Vzz's axis say little.", "The remaining notes are on the crystal's structure and ground state.", "The gap in r²SCAN+rVV10 is typically 20 to 30% too narrow, by our tests."], "structure": {"cell": {"a": 7.477, "b": 7.945, "c": 8.833, "alpha": 75.86, "beta": 74.23, "gamma": 66.93}, "sites": [["Cs", "2i", 0.1483, 0.4889, 0.1927], ["K", "2i", 0.4396, 0.7856, 0.3912], ["Sn", "2i", 0.1502, 0.9261, 0.7943], ["Te", "2i", 0.2411, 0.0287, 0.045], ["Se", "2i", 0.1598, 0.1618, 0.5526], ["Se", "2i", 0.3397, 0.5963, 0.7663]], "relaxed_in": "r²SCAN+rVV10", "starting_structure": "a calculated one from the Open Quantum Materials Database"}, "values": {"sites": {"Sn": {"isomer_shift_mm_per_s": 1.62, "quadrupole_splitting_mm_per_s": -1.18, "Vzz_1e21_V_per_m2": 12.9, "asymmetry": 0.82, "Vzz_axis": "at 82° to its shortest bond (to Se)"}}}, "ground_state": {"method": "r²SCAN+rVV10", "program": "dft", "energy_above_hull_meV_per_atom": 20, "magnetic_order": "none"}, "notes_on_the_results": {"notes": ["By Löwdin's projections, Sn's valence shell holds 1.27 s and 2.18 p electrons, of which the p orbital along the axis of Vzz holds 0.71 electrons, and the two across it 0.73 each on average. These counts move charge from anions to cations, so they compare only between sites with like neighbours, and to about 0.03 electron. In our tests an imbalance of under 0.2 electron followed the gradient poorly. In a few test crystals an s electron was worth about +3.6 mm/s of shift, and a p electron −0.4."]}, "run_times": {"this_property": ["r²SCAN+rVV10 single point with electric field gradients (12 atoms, 100 k-points): 21 s on 16 vCPUs (Intel Xeon).", "r²SCAN+rVV10 single point (12 atoms, 100 k-points): 41 s on 16 vCPUs (Intel Xeon).", "Together these used 17 vCPU-minutes."]}}